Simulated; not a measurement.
{"formula": "La3Cu3Sb4", "space_group": "I-43d", "property": "a calculation that gave no result", "of": {"calculation": "a core-hole calculation", "settings": {"element": "La", "functional": "hse06"}}, "method": {"name": "a core-hole calculation in HSE06, for the crystal as relaxed in r²SCAN", "program": "dft"}, "caution": "The crystal's structure or ground state is in some doubt; see the notes after the results.", "structure": {"cell": {"a": 9.888}, "sites": [["La", "12a", 0.375, 0, 0.25], ["Cu", "12b", 0.875, 0, 0.25], ["Sb", "16c", 0.0779, 0.0779, 0.0779]], "relaxed_in": "r²SCAN", "starting_structure": "a calculated one from the Materials Project"}, "ground_state": {"method": "r²SCAN", "program": "dft", "energy_above_hull_meV_per_atom": 0, "magnetic_order": "none"}, "notes_on_the_results": {"notes": ["It was stopped before it finished.", "The remaining notes are on the crystal's structure and ground state.", "The ground state's band edges weren't searched for again with spin–orbit coupling, so its gap with that may be too wide.", "In r²SCAN, a gap as narrow as this crystal's is often half the real one, or less."]}, "run_times": {"this_calculation": ["HSE06 single point (20 atoms, 54 k-points): 84 s on 16 vCPUs (AMD EPYC).", "r²SCAN DFPT permittivity and Born charges with their ground state (20 atoms, 4×4×4 k-mesh, 5×5×5 k-mesh for the density and further k-points of its own for the field's response): 81 s on 16 vCPUs (AMD EPYC).", "pydefect, image-charge correction: 2 s on 4 vCPUs (AMD EPYC).", "HSE06 ΔSCF core-level binding energy from a ground state and a spin-polarised core-hole run, unfinished (40 atoms, 3×3×3 k-mesh): 6.0 h on 32 vCPUs (AMD EPYC).", "Together these used 193 vCPU-hours."]}}